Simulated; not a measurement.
{"formula": "Ca3Au8Bi", "space_group": "R3m", "property": "Mössbauer parameters", "of": {"nucleus": "197Au"}, "method": {"name": "r²SCAN", "program": "dft", "known_error": "Those of linear gold(I) were 11 to 38% too small, and those of square-planar gold(III) up to 1.9 mm/s off, most of all where the measured one is near zero."}, "notes": ["Spin–orbit coupling is left out, which can move the gradients at and beside Au and Bi. In our tests it moved some heavy elements' by next to nothing, and Bi's in Bi₂Se₃ by over half."], "structure": {"cell": {"a": 5.609, "c": 28.168}, "sites": [["Ca", "3a", 0, 0, 0], ["Ca", "3a", 0, 0, 0.1291], ["Ca", "3a", 0, 0, 0.5135], ["Au", "3a", 0, 0, 0.3194], ["Au", "3a", 0, 0, 0.8184], ["Au", "9b", 0.1648, 0.8352, 0.4051], ["Au", "9b", 0.1687, 0.8313, 0.8989], ["Bi", "3a", 0, 0, 0.6341]], "relaxed_in": "r²SCAN", "starting_structure": "a calculated one from the Alexandria database"}, "values": {"sites": {"Au1": {"isomer_shift_mm_per_s": null, "quadrupole_splitting_mm_per_s": -1.95, "Vzz_1e21_V_per_m2": -18.4, "asymmetry": 0, "Vzz_axis": "along c"}, "Au2": {"isomer_shift_mm_per_s": null, "quadrupole_splitting_mm_per_s": -3.02, "Vzz_1e21_V_per_m2": -28.4, "asymmetry": 0, "Vzz_axis": "along c"}, "Au3": {"isomer_shift_mm_per_s": null, "quadrupole_splitting_mm_per_s": -2.4, "Vzz_1e21_V_per_m2": -22.5, "asymmetry": 0.23, "Vzz_axis": "at 36° to its shortest bond (to Au)"}, "Au4": {"isomer_shift_mm_per_s": null, "quadrupole_splitting_mm_per_s": -2.6, "Vzz_1e21_V_per_m2": -24.5, "asymmetry": 0.02, "Vzz_axis": "at 32° to its shortest bond (to Au)"}}}, "ground_state": {"method": "r²SCAN", "program": "dft", "energy_above_hull_meV_per_atom": 70, "magnetic_order": "none"}, "notes_on_the_results": {"notes": ["The parameters are for atoms at rest. Velocities are for the γ ray of 77.3 keV. The splitting has the sign of eQVzz, for the ground level's tabulated quadrupole moment Q of +547 mb (Stone, IAEA, INDC(NDS)-0833, 2021). A site's number counts its element's sites in the structure's order.", "At Au1 the isomer shift comes out as +1.34 mm/s.", "At Au2 the isomer shift comes out as +2.04 mm/s.", "At Au3 the isomer shift comes out as +1.96 mm/s.", "At Au4 the isomer shift comes out as +2.02 mm/s.", "By Löwdin's projections in the DFT code, Au2's d orbitals hold 9.71 electrons, and dxy + dx²−y² − (dxz + dyz)/2 − dz² is +0.03, with z along the axis of Vzz; Au3's d orbitals hold 9.71 electrons, and dxy + dx²−y² − (dxz + dyz)/2 − dz² is +0.02, with z along the axis of Vzz; Au4's d orbitals hold 9.71 electrons, and dxy + dx²−y² − (dxz + dyz)/2 − dz² is +0.02, with z along the axis of Vzz. These counts move charge from anions to cations, so they compare only between sites with like neighbours, and to about 0.03 electron. A positive imbalance makes Vzz more positive, but uneven p orbitals, which aren't counted, often outweigh it.", "The isomer shift is against a source in Pt, from the density at the nucleus by a straight line that is fitted to the measured shifts of 12 sites. It misses those by nearly a fifth of their range, so the shift isn't given as a value."]}, "run_times": {"this_property": ["r²SCAN single point with electric field gradients (12 atoms, 864 k-points): 4.8 min on 4 vCPUs (Intel Xeon).", "r²SCAN single point with electric field gradients on a coarser k-mesh as a check (12 atoms, 392 k-points): 92 s on 4 vCPUs (Intel Xeon).", "r²SCAN single point (12 atoms, 392 k-points): 1.8 min on 4 vCPUs (Intel Xeon).", "Together these used 32 vCPU-minutes."]}}